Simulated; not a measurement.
{"formula": "Y2RuPdAl4", "space_group": "Amm2", "property": "Mössbauer parameters", "of": {"nucleus": "99Ru"}, "method": {"name": "r²SCAN", "program": "dft", "known_error": "In our tests its isomer shifts missed 11 measured ones by 0.06 mm/s on average, of a range of 1.9."}, "notes": ["The parameters are for atoms at rest. Velocities are for the γ ray of 89.4 keV. The coupling is eQVzz, for the excited level's tabulated quadrupole moment Q of +231 mb (Stone, IAEA, INDC(NDS)-0833, 2021).", "The isomer shift is against Ru metal, from the density at the nucleus by a straight line that is fitted to the measured shifts of 11 sites. Four of those are complex ions, which we calculated in salts of our own choice. We haven't compared this nucleus's calculated couplings with measured ones."], "structure": {"cell": {"a": 7.113, "b": 4.196, "c": 10.198}, "sites": [["Y", "2a", 0, 0, 0], ["Y", "2b", 0.5, 0, 0.1294], ["Ru", "2a", 0, 0, 0.2754], ["Pd", "2b", 0.5, 0, 0.8491], ["Al", "4c", 0.1924, 0, 0.7187], ["Al", "4c", 0.304, 0, 0.4097]], "relaxed_in": "r²SCAN", "starting_structure": "a calculated one from the Open Quantum Materials Database"}, "values": {"sites": {"Ru": {"isomer_shift_mm_per_s": -0.13, "quadrupole_coupling_mm_per_s": 0.43, "Vzz_1e21_V_per_m2": 5.61, "asymmetry": 0.29, "Vzz_axis": "along c (towards a neighbouring Y)"}}}, "ground_state": {"method": "r²SCAN", "program": "dft", "energy_above_hull_meV_per_atom": 56, "magnetic_order": "none"}, "notes_on_the_results": {"notes": ["By Löwdin's projections, Ru's d orbitals hold 7.69 electrons, and dxy + dx²−y² − (dxz + dyz)/2 − dz² is −0.03, with z along the axis of Vzz. These counts move charge from anions to cations, so they compare only between sites with like neighbours, and to about 0.03 electron. A positive imbalance makes Vzz more positive, but uneven p orbitals, which aren't counted, often outweigh it."]}, "run_times": {"this_property": ["r²SCAN single point with electric field gradients, 2 runs (8 atoms): 14 s (1,344 k-points) and 23 s (2,700 k-points) on 16 vCPUs (AMD EPYC).", "r²SCAN single point (8 atoms, 576 k-points): 29 s on 4 vCPUs (AMD EPYC).", "Together these used 12 vCPU-minutes."]}}